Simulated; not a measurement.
{"formula": "Hg2PBrCl", "space_group": "C2/m", "property": "self-trapping of a carrier as a small polaron", "of": {"carrier": "electron"}, "method": {"name": "r²SCAN+rVV10 supercell at one k-point, searched from several distortions in PBEsol, with the carrier's self-interaction avoided by taking its energy from an orbital of the distorted, neutral cell and its forces from a run with a twentieth of it", "program": "VASP 6.6.1, with our DFT code for the permittivities", "known_error": "In 34 cases in oxides and halides, of which only three were free holes, it agreed with measurement on whether a carrier traps itself."}, "notes": ["A starting distortion around a single atom was calculated for Hg, and for no other element.", "Only a few of the crystal's bonds and sites were distorted, so a trap elsewhere isn't ruled out.", "The values leave out spin–orbit coupling.", "The remaining notes are on the crystal's structure and ground state.", "The gap in r²SCAN+rVV10 is typically 20 to 30% too narrow, by our tests."], "values": {"trapping_energy_eV": 0.0}, "structure": {"cell": {"a": 8.857, "b": 8.064, "c": 7.735, "beta": 117.53}, "sites": [["Hg", "4e", 0.25, 0.25, 0], ["Hg", "4i", 0.2227, 0, 0.4266], ["P", "4i", 0.139, 0, 0.081], ["Br", "4h", 0, 0.2293, 0.5], ["Cl", "4i", 0.391, 0, 0.7826]], "relaxed_in": "r²SCAN+rVV10", "starting_structure": "a calculated one, made by putting other elements into a structure from the Materials Project or the Crystallography Open Database and relaxing it with the learned potential PET-OMat"}, "ground_state": {"method": "r²SCAN+rVV10", "program": "our DFT code", "energy_above_hull_meV_per_atom": 0, "magnetic_order": "none"}, "notes_on_the_results": {"notes": ["The supercell has 50 atoms, and its images lie 11.2 Å apart. In that cell, at one mean-value k-point, away from Γ, VASP relaxed three starting distortions with PBEsol, in which none bound the electron, and then the likeliest of them with r²SCAN+rVV10. In r²SCAN+rVV10, at that k-point, the undistorted cell's lowest empty orbital is 50% on Hg, 29% on P, 11% on Cl and 10% on Br, counting only what lies within spheres about the atoms, which would miss much of it if it is s-like.", "No self-trapped electron was found. From the likeliest starting structure it spread too far to count as localised in both functionals, even when the forces that it exerts on the atoms were artificially increased. So the trapping energy is given as 0. A large polaron, wider than the cell, isn't ruled out."]}, "run_times": {"this_property": ["Our DFT code, r²SCAN single point, 2 runs (10 atoms): 13 s (45 k-points) and 25 s (175 k-points) on 4 vCPUs (Intel Xeon).", "Our DFT code, r²SCAN single point with band energies (10 atoms, 45 k-points, bands at 104 k-points): 10 s on 16 vCPUs (Intel Xeon).", "Our DFT code, r²SCAN single point with band energies, 2 runs (10 atoms, 45 k-points): 11 s (bands at 11 k-points) and 18 s (bands at 31 k-points) on 4 vCPUs (Intel Xeon).", "Our DFT code, r²SCAN DFPT Γ-point phonons, permittivity and Born charges with their ground state (10 atoms, 60 k-points, further k-points of its own for the field's response): 1.7 min on 16 vCPUs (Intel Xeon).", "Our DFT code, r²SCAN DFPT Γ-point phonons with their ground state (10 atoms, 245 k-points): 94 s on 16 vCPUs (Intel Xeon).", "pydefect, finite-size charge corrections: 3 s on 4 vCPUs (AMD EPYC)."]}}